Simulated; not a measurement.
{"formula": "K3Cu2O4", "space_group": "Cmcm", "property": "Bader charges", "method": {"name": "r²SCAN, with Bader's analysis of the density", "program": "our DFT code", "known_error": "In our tests on over 100 crystals, our DFT code's and VASP's mean charges of an element differed by 0.01 e in the median, and by about 0.3 e at most, in perchlorates, where our DFT code's match a calculation with all the electrons."}, "notes": ["Sites are numbered by element in the order of the structure's list, and are given only where an element's atoms differ by 0.05 e or more.", "A Bader charge is not an oxidation state: in a salt it's usually smaller, and in an alloy it also counts how the atoms share the space.", "Our own script averages the atoms' charges, and gives any maximum of the density on a bond between two like atoms of a non-metal or metalloid to those atoms.", "The remaining notes are on the crystal's structure and ground state.", "r²SCAN can choose the wrong magnetic order, or give one to a crystal that really has none."], "caution": "The crystal's structure or ground state is in some doubt; see the notes after the results.", "values": {"mean_charges_e": {"K": 0.82, "Cu": 1.07, "O": -1.15}, "charges_of_unlike_sites_e": {"Cu1": 1.15, "Cu2": 0.99}, "mean_basin_volumes_Å3": {"K": 20.0, "Cu": 13.0, "O": 15.5}}, "structure": {"cell": {"a": 6.084, "b": 8.984, "c": 10.823}, "sites": [["K", "4c", 0, 0.304, 0.25], ["K", "8f", 0, 0.3474, 0.5678], ["Cu", "4a", 0, 0, 0], ["Cu", "4c", 0, 0.9361, 0.25], ["O", "16h", 0.2047, 0.0641, 0.6128]], "relaxed_in": "r²SCAN", "starting_structure": "a calculated one from the Materials Project"}, "ground_state": {"method": "r²SCAN", "program": "our DFT code", "energy_above_hull_meV_per_atom": 0, "magnetic_order": "antiferromagnetic"}, "notes_on_the_results": {"notes": ["The remaining notes are on the crystal's structure and ground state.", "Without a U, the gap in r²SCAN of a compound with moments on an open d shell can be several times too narrow."]}, "run_times": {"this_property": ["Our DFT code, r²SCAN single point with Bader charges (36 atoms, 72 k-points, spin-polarised): 1.9 min on 16 vCPUs (AMD EPYC)."]}}